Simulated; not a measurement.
{"material": "amorphous BeO on GaN", "family": "amorphous insulators on GaN and silicon carbide", "design": {"channel": "GaN", "host": "Be", "guest": null, "share": 0.4, "nitrogen": 0}, "what": "one periodic stack of amorphous BeO and GaN(0001), with two interfaces", "formula": "Be80Ga120H18N120O89", "method": "Quenched from the melt with the learned potential PET-MAD, and partly relaxed in r²SCAN with the channel's inner planes held. The barriers use this stack's line-up, HSE06 edges for the channel, and dielectric-dependent PBE0 edges for the vibrating glass. The channel is two mirrored halves, whose backs are capped with hydrogen and face each other across a gap.", "check_against_measurements": {"summary": "Barriers for holes were compared with 18 photoemission values from three groups, mostly of simple oxides on GaN. A change of insulator within one group's values was 0.63 eV off, against 1.03 eV for predicting no change, but among the metal oxides alone it was hardly better than predicting no change. Barriers for electrons failed the same check (1.6 eV off, no better than no change), and oxynitrides, the interface's own dipole and the other properties are unchecked.", "properties": {"barrier for holes": {"bar": "missed, with an error in a change of 0.63 eV, where 0.5 was allowed and predicting no change gives 1.03", "least_change_taken_as_resolved": "0.65 eV"}}, "failed": {"barrier for electrons": "an error in a change of 1.63 eV, against a bar of 0.50 and 1.60 for predicting no change"}}, "known_limit": "Against 12 measured cases on GaN and SiC, ten of this method's conduction edges were within about 0.8 eV, as often high as low. MgO's was about 3 eV too low, and that of an oxide of Al and Ti 1.5 eV too high. So a change in the barrier for electrons between insulators was no better than predicting none.", "caveats": ["By our own rule, a cell is partly crystallised if its cations' strongest Bragg peak is over half a perfect crystal's. Glassy ones have 0.15 to 0.4 of it, and some lie between.", "The hybrid's gaps of these glasses can miss those of real films by about 2 eV either way. Silica's is 9.9 eV against a measured 8.9 (Afanas'ev and Stesmans, 2000), and MgO's barriers on GaN are 2.3 eV for holes and 0.1 for electrons, against a measured 1.2 and 2.8 (Supardan and colleagues, 2019)."], "quench_ps": 15.3, "partly_crystallised": false, "strongest_bragg_peak_of_the_cations": 0.161, "barriers_ev": {"electrons": 2.828, "holes": 2.353}, "r2scan_gap_at_one_k_point_ev": 2.427, "largest_force_left_ev_angstrom": 0.113, "structure_from_learned_potential": {"lattice_angstrom": [[9.567, 5.524, 0.0], [-9.567, 5.524, 0.0], [0.0, 0.0, 44.308]], "sites_fractional": [["Ga", 0.9931, 0.4984, 0.6328], ["Ga", 0.1679, 0.8337, 0.6318], ["Ga", 0.0045, 0.9988, 0.6329], ["Ga", 0.1644, 0.3321, 0.6307], ["Ga", 0.328, 0.6642, 0.6325], ["Ga", 0.3339, 0.1642, 0.6322], ["Ga", 0.496, 0.5073, 0.6352], ["Ga", 0.6634, 0.8329, 0.635], ["Ga", 0.5009, 0.0025, 0.6304], ["Ga", 0.6692, 0.3329, 0.6319], ["Ga", 0.8342, 0.6736, 0.635], ["Ga", 0.8299, 0.1591, 0.6335], ["N", 0.162, 0.6632, 0.618], ["N", 0.3339, 0.9993, 0.6169], ["N", 0.1681, 0.1666, 0.6179], ["N", 0.3308, 0.5007, 0.6175], ["N", 0.4957, 0.8316, 0.6189], ["N", 0.5001, 0.338, 0.621], ["N", 0.6648, 0.6679, 0.6198], ["N", 0.8343, 0.9937, 0.6188], ["N", 0.668, 0.1658, 0.617], ["N", 0.8299, 0.5049, 0.6189], ["N", 0.0011, 0.8315, 0.6182], ["N", 0.9936, 0.3299, 0.6195], ["Ga", 0.1663, 0.6661, 0.5744], ["Ga", 0.3332, 0.9997, 0.5737], ["Ga", 0.1667, 0.166, 0.5742], ["Ga", 0.3339, 0.5005, 0.5742], ["Ga", 0.4996, 0.8327, 0.5747], ["Ga", 0.5, 0.3347, 0.5755], ["Ga", 0.6665, 0.6669, 0.5755], ["Ga", 0.8333, 0.9985, 0.575], ["Ga", 0.6673, 0.1666, 0.5738], ["Ga", 0.8332, 0.5016, 0.5748], ["Ga", 0.9997, 0.8327, 0.5746], ["Ga", 0.9986, 0.3328, 0.5748], ["N", 0.0, 0.5, 0.5602], ["N", 0.1667, 0.8333, 0.5602], ["N", 0.0, 0.0, 0.5602], ["N", 0.1667, 0.3333, 0.5602], ["N", 0.3333, 0.6667, 0.5602], ["N", 0.3333, 0.1667, 0.5602], ["N", 0.5, 0.5, 0.5602], ["N", 0.6667, 0.8333, 0.5602], ["N", 0.5, 0.0, 0.5602], ["N", 0.6667, 0.3333, 0.5602], ["N", 0.8333, 0.6667, 0.5602], ["N", 0.8333, 0.1667, 0.5602], ["Ga", 0.0, 0.5, 0.516], ["Ga", 0.1667, 0.8333, 0.516], ["Ga", 0.0, 0.0, 0.516], ["Ga", 0.1667, 0.3333, 0.516], ["Ga", 0.3333, 0.6667, 0.516], ["Ga", 0.3333, 0.1667, 0.516], ["Ga", 0.5, 0.5, 0.516], ["Ga", 0.6667, 0.8333, 0.516], ["Ga", 0.5, 0.0, 0.516], ["Ga", 0.6667, 0.3333, 0.516], ["Ga", 0.8333, 0.6667, 0.516], ["Ga", 0.8333, 0.1667, 0.516], ["N", 0.1667, 0.6667, 0.5016], ["N", 0.3333, 1.0, 0.5016], ["N", 0.1667, 0.1667, 0.5016], ["N", 0.3333, 0.5, 0.5016], ["N", 0.5, 0.8333, 0.5016], ["N", 0.5, 0.3333, 0.5016], ["N", 0.6667, 0.6667, 0.5016], ["N", 0.8333, 1.0, 0.5016], ["N", 0.6667, 0.1667, 0.5016], ["N", 0.8333, 0.5, 0.5016], ["N", 0.0, 0.8333, 0.5016], ["N", 1.0, 0.3333, 0.5016], ["Ga", 0.1667, 0.6667, 0.4574], ["Ga", 0.3333, 1.0, 0.4574], ["Ga", 0.1667, 0.1667, 0.4574], ["Ga", 0.3333, 0.5, 0.4574], ["Ga", 0.5, 0.8333, 0.4574], ["Ga", 0.5, 0.3333, 0.4574], ["Ga", 0.6667, 0.6667, 0.4574], ["Ga", 0.8333, 1.0, 0.4574], ["Ga", 0.6667, 0.1667, 0.4574], ["Ga", 0.8333, 0.5, 0.4574], ["Ga", 0.0, 0.8333, 0.4574], ["Ga", 1.0, 0.3333, 0.4574], ["N", 0.0, 0.5, 0.4429], ["N", 0.1667, 0.8333, 0.4429], ["N", 0.0, 0.0, 0.4429], ["N", 0.1667, 0.3333, 0.4429], ["N", 0.3333, 0.6667, 0.4429], ["N", 0.3333, 0.1667, 0.4429], ["N", 0.5, 0.5, 0.4429], ["N", 0.6667, 0.8333, 0.4429], ["N", 0.5, 0.0, 0.4429], ["N", 0.6667, 0.3333, 0.4429], ["N", 0.8333, 0.6667, 0.4429], ["N", 0.8333, 0.1667, 0.4429], ["Ga", 0.0, 0.5, 0.3988], ["Ga", 0.1667, 0.8333, 0.3988], ["Ga", 0.0, 0.0, 0.3988], ["Ga", 0.1667, 0.3333, 0.3988], ["Ga", 0.3333, 0.6667, 0.3988], ["Ga", 0.3333, 0.1667, 0.3988], ["Ga", 0.5, 0.5, 0.3988], ["Ga", 0.6667, 0.8333, 0.3988], ["Ga", 0.5, 0.0, 0.3988], ["Ga", 0.6667, 0.3333, 0.3988], ["Ga", 0.8333, 0.6667, 0.3988], ["Ga", 0.8333, 0.1667, 0.3988], ["N", 0.1667, 0.6667, 0.3843], ["N", 0.3333, 1.0, 0.3843], ["N", 0.1667, 0.1667, 0.3843], ["N", 0.3333, 0.5, 0.3843], ["N", 0.5, 0.8333, 0.3843], ["N", 0.5, 0.3333, 0.3843], ["N", 0.6667, 0.6667, 0.3843], ["N", 0.8333, 1.0, 0.3843], ["N", 0.6667, 0.1667, 0.3843], ["N", 0.8333, 0.5, 0.3843], ["N", 0.0, 0.8333, 0.3843], ["N", 1.0, 0.3333, 0.3843], ["H", 0.3333, 1.0, 0.3613], ["H", 0.1667, 0.1667, 0.3613], ["H", 0.3333, 0.5, 0.3613], ["H", 0.5, 0.8333, 0.3613], ["H", 0.6667, 0.6667, 0.3613], ["H", 0.6667, 0.1667, 0.3613], ["H", 0.8333, 0.5, 0.3613], ["H", 0.0, 0.8333, 0.3613], ["H", 1.0, 0.3333, 0.3613], ["Ga", 0.9942, 0.4999, 0.0004], ["Ga", 0.1734, 0.8411, 0.9996], ["Ga", 0.0024, 0.0005, 0.0013], ["Ga", 0.1657, 0.3264, 0.9987], ["Ga", 0.3219, 0.6543, 0.9971], ["Ga", 0.3342, 0.1699, 0.9988], ["Ga", 0.5027, 0.5062, 0.9987], ["Ga", 0.6728, 0.8341, 0.9989], ["Ga", 0.501, 0.0043, 0.001], ["Ga", 0.6656, 0.3339, 0.0016], ["Ga", 0.8339, 0.6649, 0.9994], ["Ga", 0.8301, 0.1683, 0.0026], ["N", 0.1654, 0.6688, 0.0134], ["N", 0.3345, 0.005, 0.0154], ["N", 0.1685, 0.1651, 0.0153], ["N", 0.3317, 0.4966, 0.0134], ["N", 0.4968, 0.8282, 0.0105], ["N", 0.4982, 0.3369, 0.0132], ["N", 0.6691, 0.6676, 0.0148], ["N", 0.8344, 0.0016, 0.015], ["N", 0.6642, 0.1682, 0.0172], ["N", 0.8306, 0.5005, 0.0159], ["N", 0.0007, 0.831, 0.0135], ["N", 0.0027, 0.3354, 0.0136], ["Ga", 0.1671, 0.6673, 0.0579], ["Ga", 0.3334, 0.0012, 0.0588], ["Ga", 0.1675, 0.1668, 0.0587], ["Ga", 0.3334, 0.4997, 0.0578], ["Ga", 0.4995, 0.8321, 0.0571], ["Ga", 0.4993, 0.3338, 0.058], ["Ga", 0.6671, 0.6664, 0.0584], ["Ga", 0.8332, 0.9998, 0.0588], ["Ga", 0.6662, 0.167, 0.0598], ["Ga", 0.8329, 0.5003, 0.0591], ["Ga", 0.9999, 0.8324, 0.0581], ["Ga", 0.0011, 0.334, 0.0582], ["N", 0.0, 0.5, 0.0731], ["N", 0.1667, 0.8333, 0.0731], ["N", 0.0, 0.0, 0.0731], ["N", 0.1667, 0.3333, 0.0731], ["N", 0.3333, 0.6667, 0.0731], ["N", 0.3333, 0.1667, 0.0731], ["N", 0.5, 0.5, 0.0731], ["N", 0.6667, 0.8333, 0.0731], ["N", 0.5, 0.0, 0.0731], ["N", 0.6667, 0.3333, 0.0731], ["N", 0.8333, 0.6667, 0.0731], ["N", 0.8333, 0.1667, 0.0731], ["Ga", 0.0, 0.5, 0.1172], ["Ga", 0.1667, 0.8333, 0.1172], ["Ga", 0.0, 0.0, 0.1172], ["Ga", 0.1667, 0.3333, 0.1172], ["Ga", 0.3333, 0.6667, 0.1172], ["Ga", 0.3333, 0.1667, 0.1172], ["Ga", 0.5, 0.5, 0.1172], ["Ga", 0.6667, 0.8333, 0.1172], ["Ga", 0.5, 0.0, 0.1172], ["Ga", 0.6667, 0.3333, 0.1172], ["Ga", 0.8333, 0.6667, 0.1172], ["Ga", 0.8333, 0.1667, 0.1172], ["N", 0.1667, 0.6667, 0.1317], ["N", 0.3333, 1.0, 0.1317], ["N", 0.1667, 0.1667, 0.1317], ["N", 0.3333, 0.5, 0.1317], ["N", 0.5, 0.8333, 0.1317], ["N", 0.5, 0.3333, 0.1317], ["N", 0.6667, 0.6667, 0.1317], ["N", 0.8333, 1.0, 0.1317], ["N", 0.6667, 0.1667, 0.1317], ["N", 0.8333, 0.5, 0.1317], ["N", 0.0, 0.8333, 0.1317], ["N", 1.0, 0.3333, 0.1317], ["Ga", 0.1667, 0.6667, 0.1758], ["Ga", 0.3333, 1.0, 0.1758], ["Ga", 0.1667, 0.1667, 0.1758], ["Ga", 0.3333, 0.5, 0.1758], ["Ga", 0.5, 0.8333, 0.1758], ["Ga", 0.5, 0.3333, 0.1758], ["Ga", 0.6667, 0.6667, 0.1758], ["Ga", 0.8333, 1.0, 0.1758], ["Ga", 0.6667, 0.1667, 0.1758], ["Ga", 0.8333, 0.5, 0.1758], ["Ga", 0.0, 0.8333, 0.1758], ["Ga", 1.0, 0.3333, 0.1758], ["N", 0.0, 0.5, 0.1903], ["N", 0.1667, 0.8333, 0.1903], ["N", 0.0, 0.0, 0.1903], ["N", 0.1667, 0.3333, 0.1903], ["N", 0.3333, 0.6667, 0.1903], ["N", 0.3333, 0.1667, 0.1903], ["N", 0.5, 0.5, 0.1903], ["N", 0.6667, 0.8333, 0.1903], ["N", 0.5, 0.0, 0.1903], ["N", 0.6667, 0.3333, 0.1903], ["N", 0.8333, 0.6667, 0.1903], ["N", 0.8333, 0.1667, 0.1903], ["Ga", 0.0, 0.5, 0.2345], ["Ga", 0.1667, 0.8333, 0.2345], ["Ga", 0.0, 0.0, 0.2345], ["Ga", 0.1667, 0.3333, 0.2345], ["Ga", 0.3333, 0.6667, 0.2345], ["Ga", 0.3333, 0.1667, 0.2345], ["Ga", 0.5, 0.5, 0.2345], ["Ga", 0.6667, 0.8333, 0.2345], ["Ga", 0.5, 0.0, 0.2345], ["Ga", 0.6667, 0.3333, 0.2345], ["Ga", 0.8333, 0.6667, 0.2345], ["Ga", 0.8333, 0.1667, 0.2345], ["N", 0.1667, 0.6667, 0.2489], ["N", 0.3333, 1.0, 0.2489], ["N", 0.1667, 0.1667, 0.2489], ["N", 0.3333, 0.5, 0.2489], ["N", 0.5, 0.8333, 0.2489], ["N", 0.5, 0.3333, 0.2489], ["N", 0.6667, 0.6667, 0.2489], ["N", 0.8333, 1.0, 0.2489], ["N", 0.6667, 0.1667, 0.2489], ["N", 0.8333, 0.5, 0.2489], ["N", 0.0, 0.8333, 0.2489], ["N", 1.0, 0.3333, 0.2489], ["H", 0.3333, 1.0, 0.2719], ["H", 0.1667, 0.1667, 0.2719], ["H", 0.3333, 0.5, 0.2719], ["H", 0.5, 0.8333, 0.2719], ["H", 0.6667, 0.6667, 0.2719], ["H", 0.6667, 0.1667, 0.2719], ["H", 0.8333, 0.5, 0.2719], ["H", 0.0, 0.8333, 0.2719], ["H", 1.0, 0.3333, 0.2719], ["Be", 0.1285, 0.624, 0.7483], ["O", 0.217, 0.887, 0.9583], ["Be", 0.6134, 0.0492, 0.7831], ["O", 0.9828, 0.6115, 0.7545], ["Be", 0.6176, 0.419, 0.8137], ["O", 0.7593, 0.4919, 0.7124], ["Be", 0.3156, 0.0358, 0.8], ["O", 0.4231, 0.5602, 0.8587], ["Be", 0.1443, 0.7513, 0.8099], ["Be", 0.2764, 0.6151, 0.7982], ["O", 0.896, 0.9186, 0.8795], ["Be", 0.3857, 0.8078, 0.8781], ["O", 0.0213, 0.604, 0.8683], ["O", 0.2069, 0.8272, 0.6724], ["O", 0.5588, 0.019, 0.8148], ["O", 0.2847, 0.8803, 0.8013], ["O", 0.6844, 0.1633, 0.9153], ["O", 0.0348, 0.8272, 0.7187], ["Be", 0.64, 0.985, 0.6845], ["O", 0.1298, 0.962, 0.8585], ["Be", 0.6853, 0.674, 0.9472], ["Be", 0.272, 0.4428, 0.8442], ["Be", 0.1122, 0.5637, 0.849], ["O", 0.2541, 0.4493, 0.8087], ["Be", 0.4261, 0.231, 0.9261], ["O", 0.2993, 0.2995, 0.8563], ["O", 0.0207, 0.7773, 0.8109], ["Be", 0.9479, 0.8678, 0.6949], ["Be", 0.3281, 0.7126, 0.7047], ["O", 0.8341, 0.7192, 0.6757], ["O", 0.1962, 0.0848, 0.8076], ["O", 0.7112, 0.403, 0.7635], ["Be", 0.324, 0.5542, 0.8884], ["Be", 0.8948, 0.2392, 0.786], ["O", 0.1235, 0.103, 0.9066], ["O", 0.0123, 0.0627, 0.7662], ["O", 0.7185, 0.6717, 0.9096], ["O", 0.7808, 0.0389, 0.8471], ["O", 0.5126, 0.0252, 0.6738], ["Be", 0.0974, 0.3719, 0.7972], ["Be", 0.7613, 0.8087, 0.7412], ["Be", 0.0695, 0.5233, 0.9381], ["O", 0.0189, 0.798, 0.9095], ["Be", 0.7485, 0.6171, 0.7011], ["Be", 0.8672, 0.7048, 0.799], ["Be", 0.6552, 0.4901, 0.8981], ["O", 0.7433, 0.1859, 0.7729], ["O", 0.5162, 0.8493, 0.8597], ["O", 0.3714, 0.7015, 0.9023], ["O", 0.3213, 0.4496, 0.9128], ["O", 0.9546, 0.5023, 0.96], ["Be", 0.3118, 0.487, 0.6847], ["Be", 0.806, 0.4748, 0.9478], ["O", 0.7325, 0.8285, 0.9595], ["Be", 0.7004, 0.2981, 0.7861], ["Be", 0.4509, 0.4323, 0.8671], ["Be", 0.3574, 0.0307, 0.9469], ["Be", 0.9695, 0.3115, 0.7346], ["O", 0.0493, 0.9952, 0.6729], ["O", 0.0186, 0.3439, 0.7667], ["Be", 0.549, 0.1506, 0.8332], ["O", 0.6034, 0.1261, 0.8654], ["Be", 0.8399, 0.063, 0.7041], ["Be", 0.7443, 0.215, 0.8825], ["O", 0.9847, 0.5216, 0.6744], ["Be", 0.4256, 0.8788, 0.798], ["Be", 0.8659, 0.9606, 0.9471], ["Be", 0.1937, 0.0944, 0.6878], ["Be", 0.4482, 0.4647, 0.9302], ["O", 0.7932, 0.0975, 0.6723], ["O", 0.1734, 0.4761, 0.8652], ["Be", 0.1707, 0.207, 0.8785], ["O", 0.3198, 0.1627, 0.9551], ["O", 0.61, 0.481, 0.8632], ["Be", 0.177, 0.8365, 0.7115], ["O", 0.865, 0.7787, 0.7661], ["Be", 0.1393, 0.2813, 0.7028], ["O", 0.6858, 0.7508, 0.8525], ["O", 0.067, 0.403, 0.9199], ["O", 0.2716, 0.8476, 0.8741], ["Be", 0.6508, 0.1831, 0.952], ["Be", 0.4186, 0.2729, 0.7715], ["O", 0.0135, 0.0115, 0.9599], ["O", 0.2728, 0.2849, 0.7682], ["Be", 0.5451, 0.5341, 0.7419], ["O", 0.4536, 0.7255, 0.7215], ["O", 0.5299, 0.5545, 0.9576], ["Be", 0.5324, 0.7207, 0.7795], ["Be", 0.1197, 0.7321, 0.8879], ["O", 0.8118, 0.6325, 0.9566], ["O", 0.4385, 0.7388, 0.8026], ["Be", 0.7159, 0.184, 0.7332], ["Be", 0.4327, 0.0492, 0.7443], ["O", 0.1896, 0.3442, 0.6712], ["O", 0.4975, 0.9518, 0.7612], ["O", 0.7756, 0.1563, 0.9638], ["O", 0.5092, 0.3812, 0.9138], ["Be", 0.6196, 0.3554, 0.7329], ["O", 0.4115, 0.0959, 0.9122], ["Be", 0.8991, 0.4807, 0.8839], ["Be", 0.9205, 0.1777, 0.8453], ["Be", 0.1982, 0.4111, 0.936], ["Be", 0.0153, 0.0787, 0.7314], ["Be", 0.5766, 0.8917, 0.7409], ["Be", 0.3088, 0.3141, 0.7332], ["O", 0.2794, 0.4386, 0.7205], ["O", 0.7265, 0.5846, 0.8124], ["O", 0.2509, 0.5844, 0.9575], ["O", 0.4732, 0.5504, 0.6753], ["O", 0.617, 0.833, 0.6754], ["O", 0.1556, 0.6186, 0.8173], ["Be", 0.3632, 0.4235, 0.7893], ["Be", 0.7912, 0.1288, 0.9318], ["O", 0.97, 0.2616, 0.8163], ["O", 0.984, 0.2003, 0.7165], ["O", 0.2397, 0.6003, 0.7633], ["O", 0.3228, 0.9661, 0.719], ["Be", 0.684, 0.6119, 0.8428], ["O", 0.5807, 0.1943, 0.7236], ["Be", 0.9593, 0.0717, 0.896], ["O", 0.8854, 0.3367, 0.8756], ["O", 0.144, 0.6783, 0.9217], ["Be", 0.33, 0.2115, 0.8289], ["O", 0.1743, 0.2916, 0.9581], ["O", 0.6498, 0.2974, 0.8175], ["Be", 0.5404, 0.1076, 0.898], ["Be", 0.589, 0.181, 0.6885], ["O", 0.4522, 0.3558, 0.8055], ["O", 0.6593, 0.8376, 0.762], ["Be", 0.5542, 0.6958, 0.6956], ["Be", 0.8336, 0.4191, 0.692], ["O", 0.3312, 0.1198, 0.6728], ["Be", 0.8447, 0.4767, 0.7426], ["Be", 0.2754, 0.975, 0.8576], ["Be", 0.5276, 0.7222, 0.851], ["O", 0.2781, 0.6253, 0.6743], ["O", 0.4076, 0.128, 0.7719], ["Be", 0.3424, 0.5742, 0.7437], ["O", 0.4992, 0.0547, 0.9616], ["O", 0.6556, 0.6589, 0.7213], ["Be", 0.8619, 0.6703, 0.9197], ["O", 0.8561, 0.3427, 0.7235], ["O", 0.6758, 0.335, 0.9597], ["Be", 0.9167, 0.9275, 0.7832], ["O", 0.9126, 0.924, 0.8177], ["O", 0.8087, 0.5054, 0.9088], ["Be", 0.0478, 0.9344, 0.8886], ["O", 0.0263, 0.2063, 0.8731], ["O", 0.4843, 0.3719, 0.7384], ["O", 0.873, 0.9377, 0.7169], ["Be", 0.6212, 0.9965, 0.8464], ["O", 0.1847, 0.6911, 0.7166], ["Be", 0.1191, 0.7949, 0.9342], ["Be", 0.0602, 0.9312, 0.8256], ["Be", 0.1351, 0.6449, 0.6826], ["Be", 0.2818, 0.6778, 0.9292], ["Be", 0.7563, 0.7834, 0.8852], ["Be", 0.0388, 0.3582, 0.8859], ["Be", 0.8237, 0.921, 0.8452], ["Be", 0.1551, 0.143, 0.7806], ["O", 0.4609, 0.5629, 0.7668], ["Be", 0.9691, 0.7442, 0.7473], ["O", 0.3876, 0.1061, 0.837], ["O", 0.188, 0.1739, 0.7159], ["O", 0.7003, 0.3099, 0.6718], ["O", 0.6875, 0.0291, 0.7203], ["Be", 0.3486, 0.9882, 0.6844], ["O", 0.8563, 0.0485, 0.9212], ["Be", 0.151, 0.1412, 0.9445]]}, "structure_after_r2scan": {"lattice_angstrom": [[9.567, 5.524, 0.0], [-9.567, 5.524, 0.0], [0.0, 0.0, 44.308]], "sites_fractional": [["Ga", 0.995, 0.4983, 0.6332], ["Ga", 0.1702, 0.8335, 0.6321], ["Ga", 0.0066, 0.9989, 0.6333], ["Ga", 0.1665, 0.3316, 0.6312], ["Ga", 0.3298, 0.6635, 0.6328], ["Ga", 0.3363, 0.1643, 0.6326], ["Ga", 0.4982, 0.507, 0.6355], ["Ga", 0.6654, 0.8326, 0.6352], ["Ga", 0.503, 0.0021, 0.6309], ["Ga", 0.672, 0.3329, 0.6322], ["Ga", 0.8363, 0.6745, 0.6352], ["Ga", 0.8319, 0.1584, 0.6337], ["N", 0.1639, 0.6628, 0.6183], ["N", 0.3362, 0.9994, 0.6173], ["N", 0.1703, 0.1663, 0.6182], ["N", 0.3328, 0.5002, 0.6179], ["N", 0.4975, 0.8313, 0.6191], ["N", 0.5027, 0.3377, 0.6212], ["N", 0.6665, 0.6677, 0.62], ["N", 0.8363, 0.9933, 0.619], ["N", 0.6699, 0.1654, 0.6173], ["N", 0.8321, 0.5053, 0.6192], ["N", 0.0036, 0.8319, 0.6186], ["N", 0.9959, 0.3301, 0.6198], ["Ga", 0.1664, 0.6662, 0.5746], ["Ga", 0.3334, 0.9996, 0.5739], ["Ga", 0.1667, 0.1661, 0.5745], ["Ga", 0.3339, 0.5005, 0.5745], ["Ga", 0.4997, 0.8327, 0.5749], ["Ga", 0.5002, 0.3348, 0.5757], ["Ga", 0.6667, 0.667, 0.5757], ["Ga", 0.8334, 0.9985, 0.5751], ["Ga", 0.6674, 0.1665, 0.5741], ["Ga", 0.8333, 0.5017, 0.575], ["Ga", 0.9999, 0.8327, 0.5748], ["Ga", 0.9987, 0.3327, 0.5751], ["N", 0.0, 0.5, 0.5602], ["N", 0.1667, 0.8333, 0.5602], ["N", 0.0, 0.0, 0.5602], ["N", 0.1667, 0.3333, 0.5602], ["N", 0.3333, 0.6667, 0.5602], ["N", 0.3333, 0.1667, 0.5602], ["N", 0.5, 0.5, 0.5602], ["N", 0.6667, 0.8333, 0.5602], ["N", 0.5, 0.0, 0.5602], ["N", 0.6667, 0.3333, 0.5602], ["N", 0.8333, 0.6667, 0.5602], ["N", 0.8333, 0.1667, 0.5602], ["Ga", 0.0, 0.5, 0.516], ["Ga", 0.1667, 0.8333, 0.516], ["Ga", 0.0, 0.0, 0.516], ["Ga", 0.1667, 0.3333, 0.516], ["Ga", 0.3333, 0.6667, 0.516], ["Ga", 0.3333, 0.1667, 0.516], ["Ga", 0.5, 0.5, 0.516], ["Ga", 0.6667, 0.8333, 0.516], ["Ga", 0.5, 0.0, 0.516], ["Ga", 0.6667, 0.3333, 0.516], ["Ga", 0.8333, 0.6667, 0.516], ["Ga", 0.8333, 0.1667, 0.516], ["N", 0.1667, 0.6667, 0.5016], ["N", 0.3333, 1.0, 0.5016], ["N", 0.1667, 0.1667, 0.5016], ["N", 0.3333, 0.5, 0.5016], ["N", 0.5, 0.8333, 0.5016], ["N", 0.5, 0.3333, 0.5016], ["N", 0.6667, 0.6667, 0.5016], ["N", 0.8333, 1.0, 0.5016], ["N", 0.6667, 0.1667, 0.5016], ["N", 0.8333, 0.5, 0.5016], ["N", 0.0, 0.8333, 0.5016], ["N", 1.0, 0.3333, 0.5016], ["Ga", 0.1667, 0.6667, 0.4574], ["Ga", 0.3333, 1.0, 0.4574], ["Ga", 0.1667, 0.1667, 0.4574], ["Ga", 0.3333, 0.5, 0.4574], ["Ga", 0.5, 0.8333, 0.4574], ["Ga", 0.5, 0.3333, 0.4574], ["Ga", 0.6667, 0.6667, 0.4574], ["Ga", 0.8333, 1.0, 0.4574], ["Ga", 0.6667, 0.1667, 0.4574], ["Ga", 0.8333, 0.5, 0.4574], ["Ga", 0.0, 0.8333, 0.4574], ["Ga", 1.0, 0.3333, 0.4574], ["N", 0.0, 0.5, 0.4429], ["N", 0.1667, 0.8333, 0.4429], ["N", 0.0, 0.0, 0.4429], ["N", 0.1667, 0.3333, 0.4429], ["N", 0.3333, 0.6667, 0.4429], ["N", 0.3333, 0.1667, 0.4429], ["N", 0.5, 0.5, 0.4429], ["N", 0.6667, 0.8333, 0.4429], ["N", 0.5, 0.0, 0.4429], ["N", 0.6667, 0.3333, 0.4429], ["N", 0.8333, 0.6667, 0.4429], ["N", 0.8333, 0.1667, 0.4429], ["Ga", 0.0, 0.5, 0.3988], ["Ga", 0.1667, 0.8333, 0.3988], ["Ga", 0.0, 0.0, 0.3988], ["Ga", 0.1667, 0.3333, 0.3988], ["Ga", 0.3333, 0.6667, 0.3988], ["Ga", 0.3333, 0.1667, 0.3988], ["Ga", 0.5, 0.5, 0.3988], ["Ga", 0.6667, 0.8333, 0.3988], ["Ga", 0.5, 0.0, 0.3988], ["Ga", 0.6667, 0.3333, 0.3988], ["Ga", 0.8333, 0.6667, 0.3988], ["Ga", 0.8333, 0.1667, 0.3988], ["N", 0.1667, 0.6667, 0.3843], ["N", 0.3333, 1.0, 0.3843], ["N", 0.1667, 0.1667, 0.3843], ["N", 0.3333, 0.5, 0.3843], ["N", 0.5, 0.8333, 0.3843], ["N", 0.5, 0.3333, 0.3843], ["N", 0.6667, 0.6667, 0.3843], ["N", 0.8333, 1.0, 0.3843], ["N", 0.6667, 0.1667, 0.3843], ["N", 0.8333, 0.5, 0.3843], ["N", 0.0, 0.8333, 0.3843], ["N", 1.0, 0.3333, 0.3843], ["H", 0.3333, 1.0, 0.3613], ["H", 0.1667, 0.1667, 0.3613], ["H", 0.3333, 0.5, 0.3613], ["H", 0.5, 0.8333, 0.3613], ["H", 0.6667, 0.6667, 0.3613], ["H", 0.6667, 0.1667, 0.3613], ["H", 0.8333, 0.5, 0.3613], ["H", 0.0, 0.8333, 0.3613], ["H", 1.0, 0.3333, 0.3613], ["Ga", 0.994, 0.5, 0.0007], ["Ga", 0.1741, 0.8416, 0.0], ["Ga", 0.0022, 0.0007, 0.0019], ["Ga", 0.1659, 0.3271, 0.9992], ["Ga", 0.3214, 0.6542, 0.9975], ["Ga", 0.3342, 0.1707, 0.9994], ["Ga", 0.5029, 0.5075, 0.9991], ["Ga", 0.6722, 0.8343, 0.9993], ["Ga", 0.5007, 0.0043, 0.0014], ["Ga", 0.6653, 0.3342, 0.0019], ["Ga", 0.8341, 0.6654, 0.9999], ["Ga", 0.8298, 0.1684, 0.0031], ["N", 0.1649, 0.6688, 0.0136], ["N", 0.3347, 0.0058, 0.0156], ["N", 0.1684, 0.1655, 0.0156], ["N", 0.3319, 0.4971, 0.0137], ["N", 0.4964, 0.8283, 0.0108], ["N", 0.4984, 0.3379, 0.0134], ["N", 0.6696, 0.6683, 0.015], ["N", 0.8341, 0.0016, 0.0152], ["N", 0.6639, 0.1686, 0.0174], ["N", 0.8305, 0.5007, 0.016], ["N", 0.0013, 0.8314, 0.0137], ["N", 0.0024, 0.3357, 0.0138], ["Ga", 0.1669, 0.6674, 0.058], ["Ga", 0.3334, 0.0012, 0.0589], ["Ga", 0.1675, 0.1669, 0.0589], ["Ga", 0.3333, 0.4995, 0.0579], ["Ga", 0.4994, 0.8321, 0.0572], ["Ga", 0.4993, 0.3338, 0.0581], ["Ga", 0.6671, 0.6665, 0.0585], ["Ga", 0.8332, 0.9999, 0.0589], ["Ga", 0.6661, 0.167, 0.0599], ["Ga", 0.8329, 0.5003, 0.0592], ["Ga", 0.0, 0.8324, 0.0583], ["Ga", 0.0011, 0.334, 0.0583], ["N", 0.0, 0.5, 0.0731], ["N", 0.1667, 0.8333, 0.0731], ["N", 0.0, 0.0, 0.0731], ["N", 0.1667, 0.3333, 0.0731], ["N", 0.3333, 0.6667, 0.0731], ["N", 0.3333, 0.1667, 0.0731], ["N", 0.5, 0.5, 0.0731], ["N", 0.6667, 0.8333, 0.0731], ["N", 0.5, 0.0, 0.0731], ["N", 0.6667, 0.3333, 0.0731], ["N", 0.8333, 0.6667, 0.0731], ["N", 0.8333, 0.1667, 0.0731], ["Ga", 0.0, 0.5, 0.1172], ["Ga", 0.1667, 0.8333, 0.1172], ["Ga", 0.0, 0.0, 0.1172], ["Ga", 0.1667, 0.3333, 0.1172], ["Ga", 0.3333, 0.6667, 0.1172], ["Ga", 0.3333, 0.1667, 0.1172], ["Ga", 0.5, 0.5, 0.1172], ["Ga", 0.6667, 0.8333, 0.1172], ["Ga", 0.5, 0.0, 0.1172], ["Ga", 0.6667, 0.3333, 0.1172], ["Ga", 0.8333, 0.6667, 0.1172], ["Ga", 0.8333, 0.1667, 0.1172], ["N", 0.1667, 0.6667, 0.1317], ["N", 0.3333, 1.0, 0.1317], ["N", 0.1667, 0.1667, 0.1317], ["N", 0.3333, 0.5, 0.1317], ["N", 0.5, 0.8333, 0.1317], ["N", 0.5, 0.3333, 0.1317], ["N", 0.6667, 0.6667, 0.1317], ["N", 0.8333, 1.0, 0.1317], ["N", 0.6667, 0.1667, 0.1317], ["N", 0.8333, 0.5, 0.1317], ["N", 0.0, 0.8333, 0.1317], ["N", 1.0, 0.3333, 0.1317], ["Ga", 0.1667, 0.6667, 0.1758], ["Ga", 0.3333, 1.0, 0.1758], ["Ga", 0.1667, 0.1667, 0.1758], ["Ga", 0.3333, 0.5, 0.1758], ["Ga", 0.5, 0.8333, 0.1758], ["Ga", 0.5, 0.3333, 0.1758], ["Ga", 0.6667, 0.6667, 0.1758], ["Ga", 0.8333, 1.0, 0.1758], ["Ga", 0.6667, 0.1667, 0.1758], ["Ga", 0.8333, 0.5, 0.1758], ["Ga", 0.0, 0.8333, 0.1758], ["Ga", 1.0, 0.3333, 0.1758], ["N", 0.0, 0.5, 0.1903], ["N", 0.1667, 0.8333, 0.1903], ["N", 0.0, 0.0, 0.1903], ["N", 0.1667, 0.3333, 0.1903], ["N", 0.3333, 0.6667, 0.1903], ["N", 0.3333, 0.1667, 0.1903], ["N", 0.5, 0.5, 0.1903], ["N", 0.6667, 0.8333, 0.1903], ["N", 0.5, 0.0, 0.1903], ["N", 0.6667, 0.3333, 0.1903], ["N", 0.8333, 0.6667, 0.1903], ["N", 0.8333, 0.1667, 0.1903], ["Ga", 0.0, 0.5, 0.2345], ["Ga", 0.1667, 0.8333, 0.2345], ["Ga", 0.0, 0.0, 0.2345], ["Ga", 0.1667, 0.3333, 0.2345], ["Ga", 0.3333, 0.6667, 0.2345], ["Ga", 0.3333, 0.1667, 0.2345], ["Ga", 0.5, 0.5, 0.2345], ["Ga", 0.6667, 0.8333, 0.2345], ["Ga", 0.5, 0.0, 0.2345], ["Ga", 0.6667, 0.3333, 0.2345], ["Ga", 0.8333, 0.6667, 0.2345], ["Ga", 0.8333, 0.1667, 0.2345], ["N", 0.1667, 0.6667, 0.2489], ["N", 0.3333, 1.0, 0.2489], ["N", 0.1667, 0.1667, 0.2489], ["N", 0.3333, 0.5, 0.2489], ["N", 0.5, 0.8333, 0.2489], ["N", 0.5, 0.3333, 0.2489], ["N", 0.6667, 0.6667, 0.2489], ["N", 0.8333, 1.0, 0.2489], ["N", 0.6667, 0.1667, 0.2489], ["N", 0.8333, 0.5, 0.2489], ["N", 0.0, 0.8333, 0.2489], ["N", 1.0, 0.3333, 0.2489], ["H", 0.3333, 1.0, 0.2719], ["H", 0.1667, 0.1667, 0.2719], ["H", 0.3333, 0.5, 0.2719], ["H", 0.5, 0.8333, 0.2719], ["H", 0.6667, 0.6667, 0.2719], ["H", 0.6667, 0.1667, 0.2719], ["H", 0.8333, 0.5, 0.2719], ["H", 0.0, 0.8333, 0.2719], ["H", 1.0, 0.3333, 0.2719], ["Be", 0.1333, 0.6263, 0.7489], ["O", 0.2177, 0.8885, 0.9588], ["Be", 0.6178, 0.0505, 0.7839], ["O", 0.9873, 0.6129, 0.7551], ["Be", 0.6219, 0.4211, 0.8142], ["O", 0.7638, 0.4939, 0.713], ["Be", 0.3217, 0.0387, 0.8007], ["O", 0.4245, 0.563, 0.8596], ["Be", 0.1488, 0.7544, 0.8106], ["Be", 0.2807, 0.6181, 0.7989], ["O", 0.8988, 0.9215, 0.8802], ["Be", 0.3882, 0.8111, 0.8792], ["O", 0.0237, 0.606, 0.8691], ["O", 0.2108, 0.828, 0.6728], ["O", 0.5627, 0.0208, 0.8156], ["O", 0.2894, 0.8829, 0.8018], ["O", 0.6852, 0.1652, 0.9161], ["O", 0.0391, 0.8289, 0.7194], ["Be", 0.6441, 0.9855, 0.6848], ["O", 0.1339, 0.9659, 0.8594], ["Be", 0.6861, 0.6762, 0.9478], ["Be", 0.274, 0.4456, 0.8446], ["Be", 0.1134, 0.565, 0.8495], ["O", 0.2577, 0.4515, 0.8092], ["Be", 0.4249, 0.2323, 0.9266], ["O", 0.3008, 0.3013, 0.8568], ["O", 0.0249, 0.7795, 0.812], ["Be", 0.9523, 0.8693, 0.6954], ["Be", 0.332, 0.7134, 0.705], ["O", 0.8381, 0.7203, 0.6761], ["O", 0.2013, 0.0869, 0.8082], ["O", 0.716, 0.404, 0.7641], ["Be", 0.3241, 0.5559, 0.889], ["Be", 0.8987, 0.2405, 0.7866], ["O", 0.1252, 0.1056, 0.9073], ["O", 0.0176, 0.0641, 0.7667], ["O", 0.7192, 0.674, 0.9101], ["O", 0.7843, 0.0414, 0.8482], ["O", 0.5166, 0.0264, 0.6744], ["Be", 0.1011, 0.3733, 0.7977], ["Be", 0.7658, 0.8102, 0.742], ["Be", 0.0691, 0.5242, 0.9386], ["O", 0.0195, 0.7995, 0.9101], ["Be", 0.7519, 0.6182, 0.7014], ["Be", 0.8718, 0.7064, 0.8001], ["Be", 0.6549, 0.4916, 0.8986], ["O", 0.7473, 0.1869, 0.7735], ["O", 0.5192, 0.8523, 0.861], ["O", 0.3707, 0.7025, 0.9031], ["O", 0.3212, 0.4507, 0.9133], ["O", 0.9541, 0.5027, 0.9604], ["Be", 0.3152, 0.487, 0.6851], ["Be", 0.806, 0.4761, 0.9482], ["O", 0.7319, 0.8304, 0.9599], ["Be", 0.7063, 0.3004, 0.7869], ["Be", 0.4514, 0.4345, 0.8676], ["Be", 0.3579, 0.0328, 0.9476], ["Be", 0.9741, 0.3131, 0.7349], ["O", 0.0529, 0.9976, 0.6734], ["O", 0.0224, 0.3441, 0.7671], ["Be", 0.5526, 0.153, 0.8338], ["O", 0.6054, 0.1283, 0.8662], ["Be", 0.8442, 0.0639, 0.7044], ["Be", 0.7454, 0.2175, 0.8833], ["O", 0.9879, 0.5234, 0.6748], ["Be", 0.4295, 0.8798, 0.7988], ["Be", 0.8654, 0.9626, 0.9478], ["Be", 0.1979, 0.0961, 0.6882], ["Be", 0.4475, 0.4658, 0.9309], ["O", 0.797, 0.0984, 0.6727], ["O", 0.1745, 0.4778, 0.8657], ["Be", 0.173, 0.2092, 0.8792], ["O", 0.3199, 0.1646, 0.9557], ["O", 0.6098, 0.4827, 0.8638], ["Be", 0.1807, 0.8371, 0.7117], ["O", 0.8699, 0.7801, 0.767], ["Be", 0.1439, 0.282, 0.7034], ["O", 0.6888, 0.7536, 0.8533], ["O", 0.0669, 0.4043, 0.9203], ["O", 0.2739, 0.85, 0.875], ["Be", 0.6512, 0.1842, 0.9528], ["Be", 0.4238, 0.2748, 0.7722], ["O", 0.0129, 0.013, 0.9605], ["O", 0.2778, 0.2865, 0.7687], ["Be", 0.5505, 0.5363, 0.7427], ["O", 0.4575, 0.7266, 0.722], ["O", 0.5306, 0.5564, 0.9581], ["Be", 0.5376, 0.7227, 0.7804], ["Be", 0.1217, 0.7343, 0.8885], ["O", 0.812, 0.6339, 0.9571], ["O", 0.4432, 0.7404, 0.8034], ["Be", 0.7198, 0.1851, 0.7338], ["Be", 0.4365, 0.0501, 0.7448], ["O", 0.1933, 0.3438, 0.6717], ["O", 0.5023, 0.9534, 0.7619], ["O", 0.7758, 0.1571, 0.9644], ["O", 0.5085, 0.3828, 0.9144], ["Be", 0.6244, 0.3569, 0.7336], ["O", 0.4124, 0.0978, 0.9128], ["Be", 0.8984, 0.4832, 0.8839], ["Be", 0.9239, 0.1801, 0.8459], ["Be", 0.1975, 0.4113, 0.9364], ["Be", 0.0196, 0.0795, 0.732], ["Be", 0.5816, 0.8934, 0.7415], ["Be", 0.3134, 0.3155, 0.7338], ["O", 0.284, 0.4401, 0.7211], ["O", 0.7307, 0.5867, 0.8135], ["O", 0.2499, 0.5844, 0.958], ["O", 0.4763, 0.5504, 0.6758], ["O", 0.6214, 0.8337, 0.6758], ["O", 0.1602, 0.622, 0.8181], ["Be", 0.3669, 0.4254, 0.7899], ["Be", 0.792, 0.1306, 0.9324], ["O", 0.9737, 0.264, 0.8169], ["O", 0.9883, 0.2011, 0.7171], ["O", 0.2442, 0.6025, 0.7639], ["O", 0.3265, 0.9667, 0.7194], ["Be", 0.6839, 0.6138, 0.8434], ["O", 0.5849, 0.1959, 0.7242], ["Be", 0.9613, 0.0744, 0.8967], ["O", 0.8859, 0.3392, 0.8762], ["O", 0.144, 0.6793, 0.9223], ["Be", 0.334, 0.2139, 0.8296], ["O", 0.1741, 0.2928, 0.9587], ["O", 0.6541, 0.2995, 0.8181], ["Be", 0.5414, 0.1097, 0.8987], ["Be", 0.5922, 0.1823, 0.689], ["O", 0.4566, 0.3584, 0.8061], ["O", 0.6642, 0.8397, 0.7629], ["Be", 0.5581, 0.6964, 0.696], ["Be", 0.8374, 0.4208, 0.6925], ["O", 0.3352, 0.121, 0.6733], ["Be", 0.8494, 0.4782, 0.7432], ["Be", 0.2792, 0.9786, 0.8587], ["Be", 0.5307, 0.7253, 0.8524], ["O", 0.2813, 0.625, 0.6747], ["O", 0.4135, 0.1304, 0.7726], ["Be", 0.3465, 0.5758, 0.7444], ["O", 0.4995, 0.0562, 0.9621], ["O", 0.6603, 0.6607, 0.722], ["Be", 0.8623, 0.6722, 0.9203], ["O", 0.8603, 0.3438, 0.7239], ["O", 0.6761, 0.336, 0.9601], ["Be", 0.9218, 0.9296, 0.784], ["O", 0.9171, 0.9278, 0.8185], ["O", 0.8087, 0.5073, 0.9091], ["Be", 0.0504, 0.9369, 0.8892], ["O", 0.0286, 0.2086, 0.8737], ["O", 0.4894, 0.3741, 0.739], ["O", 0.8772, 0.9387, 0.7176], ["Be", 0.6245, 0.9987, 0.8474], ["O", 0.1886, 0.692, 0.7171], ["Be", 0.1195, 0.7959, 0.9348], ["Be", 0.0646, 0.9338, 0.8264], ["Be", 0.1387, 0.6457, 0.6829], ["Be", 0.2819, 0.6797, 0.9301], ["Be", 0.7588, 0.7868, 0.8859], ["Be", 0.0395, 0.36, 0.8863], ["Be", 0.8271, 0.9236, 0.8458], ["Be", 0.1608, 0.1442, 0.781], ["O", 0.4657, 0.5651, 0.7675], ["Be", 0.9736, 0.7456, 0.748], ["O", 0.3918, 0.1092, 0.8379], ["O", 0.1927, 0.1748, 0.7166], ["O", 0.7032, 0.3115, 0.6723], ["O", 0.6919, 0.0303, 0.7207], ["Be", 0.3524, 0.9891, 0.6848], ["O", 0.8576, 0.0508, 0.9218], ["Be", 0.1504, 0.1424, 0.9451]]}, "definitions": "The barrier for holes is the channel's valence edge less the insulator's, and that for electrons is the insulator's conduction edge less the channel's. By our own rule, the glass's valence edge passes over one filled level for every 20 anions, which in oxides usually puts it 0.2 to 0.7 eV under the highest, and with nitrogen can put it further. Its conduction edge passes over up to as many empty levels that are spread over fewer than ten atoms.", "run_times": ["r²SCAN and HSE06 on the channel's crystal (4 atoms): 11 s on 16 vCPUs (Intel Xeon).", "melt, quench and vibrations of the glass with PET-MAD, 6 runs (152 atoms): 3,662 to 5,825 s each on 4 vCPUs (AMD EPYC).", "r²SCAN relaxation of the glass in the DFT code, 6 runs (152 atoms): 61 to 230 s each on 16 vCPUs (AMD EPYC, Intel Xeon).", "levels of the glass in the DFT code, once with HSE06 and twice with dielectric-dependent PBE0, 6 runs (152 atoms): 126 to 235 s each on 16 vCPUs (AMD EPYC, Intel Xeon).", "melt and quench of the insulator on the channel with PET-MAD, 10 runs (337 atoms): 764 to 3,295 s each on 16 vCPUs (AMD EPYC, Intel Xeon).", "r²SCAN relaxation of the stack in the DFT code, 10 runs (427 atoms): 246 to 513 s each on 16 vCPUs (AMD EPYC, Intel Xeon)."]}